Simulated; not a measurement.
{"material": "NaTaO₃/K₀.₅Na₀.₅NbO₃ on K₀.₅Na₀.₅NbO₃(001)", "family": "junctions of perovskite oxides", "design": {"substrate": "K0.5Na0.5NbO3", "face": "001", "first": "NaTaO3", "second": "K0.5Na0.5NbO3"}, "junction": "NaTaO₃/K₀.₅Na₀.₅NbO₃ on K₀.₅Na₀.₅NbO₃(001)", "structure": "perovskite", "substrate": "K₀.₅Na₀.₅NbO₃", "face": "(001)", "method": {"program": "dft", "version": "0.2.0 for most permittivities and relaxations of superlattices", "settings": "PAW at 520 eV. Each layer is relaxed in r²SCAN as a strained bulk crystal. Its band edges are those of a dielectric-dependent hybrid, which is PBE0 with its share of exact exchange set once to the inverse of the layer's electronic permittivity in r²SCAN. r²SCAN adds the shifts from a finer k-mesh and from spin–orbit coupling. The potentials at the atoms of an r²SCAN superlattice line up the two layers, whose middles are held while the interfaces relax, and the barriers are the mean of its two interfaces'."}, "check_against_measurements": {"summary": "The barrier for holes was compared with five measured junctions (Schafranek et al., 2011; Treske et al., 2015; Baniecki et al., 2017; Kim et al., 2019; Hoffmann et al., 2026), which are too few for a verdict. Two of the five are photoemission values that their authors think 0.3 and 0.4 eV too small, and two more junctions were left out since laboratories disagree. Its mean error was 0.58 eV in a value, more than the measured values' mean size of 0.34 eV, and 0.43 eV in a change between two junctions, which beats predicting no change (0.73 eV) only through one of the five. Two barriers calculated as 1.1 eV were measured as 0.16 and 0.30 eV, and one calculated as −0.54 eV as 0.15 eV. HSE06, which hadn't been chosen beforehand, did better on the same five, with 0.37 eV in a value and 0.16 eV in a change. The barrier for electrons did worse than predicting no change, with a mean error of 1.2 eV on six junctions, whose values were derived from valence offsets and gaps, or from tunnelling fits that their authors call underestimates (Kim et al., 2017 and 2019; Cho et al., 2021). Alloys and the gaps are unchecked.", "properties": {"barrier for holes": {"bar": "missed, with too few cases, an error in a change of 0.43 eV, against a bar of 0.35 and 0.73 for predicting no change, and an error in a value of 0.58 eV, against a bar of 0.17", "least_change_taken_as_resolved": "0.75 eV"}}, "failed": {"barrier for electrons": "an error in a change of 0.83 eV, against a bar of 0.13 and 0.27 for predicting no change"}}, "warnings": "An alloy is one small ordered cell, the interfaces are undoped, and the atoms don't vibrate. Whether a layer could be grown, or would relax its strain, separate or take another structure, is untested. Each bulk layer keeps a centre of inversion, so a ferroelectric is calculated unpolarised. The superlattice's free planes can polarise. In five junctions with a titanate, barring their moves in the plane changed the r²SCAN line-up by up to 0.05 eV. Relaxed in the DFT code's r²SCAN, eleven alloys' lattice constants lay from 0.1% below to 0.8% above the interpolated ones, so an alloy's strains can be out by that much. Two B cations in equal amounts are in rock-salt order, whose gap may be far from a random alloy's. The layers share an AO plane at one interface and a BO₂ plane at the other, and the barriers are the mean of the two. Those planes leave no charge even where the cations' valences differ, so any electron gas is left out.", "definitions": "The barrier for electrons is the second layer's conduction edge less the first's, and that for holes is the first's valence edge less the second's. Of the four methods, the last is the result, and the only one that the check against measurements speaks of. The substrate only sets the lattice in the plane. Strain is positive under tension, against a lattice that in an alloy is interpolated linearly between calculated ones.", "barriers_from_the_first_layer_into_the_second_eV": {"r²SCAN": {"electrons": -0.869, "holes": -0.099}, "HSE06": {"electrons": -0.964, "holes": -0.088}, "dielectric-dependent hybrid": {"electrons": -1.033, "holes": -0.262}, "that hybrid with spin–orbit coupling": {"electrons": -0.937, "holes": -0.269}}, "calculated_alignment": "straddling (type I)", "layers": [{"material": "NaTaO₃", "is_an_ordered_model_of_an_alloy": false, "strains_along_the_cell_vectors_in_the_plane_percent": [1.49, 1.49], "principal_strains_in_the_plane_percent": [1.49, 1.49], "strain_along_the_growth_percent": -0.31, "mean_bonds_A": {"Ta–O": 1.989}, "mean_B_O_B_angles_degrees": {"in the plane": 161.6, "across the plane": 157.2}, "electronic_permittivity_r2scan": 4.75, "share_of_exact_exchange": 0.21, "orbitals_of_the_edges_r2scan": {"valence": {"O 2p": 0.997}, "conduction": {"O 2p": 0.022, "Ta 5d": 0.974}}, "gap_eV": {"r²SCAN": 3.027, "HSE06": 4.0, "dielectric-dependent hybrid": 4.396, "that hybrid with spin–orbit coupling": 4.272}, "structure_before_relaxing_A": {"symbols": ["O", "O", "O", "O", "O", "O", "O", "O", "O", "O", "O", "O", "Ta", "Ta", "Ta", "Ta", "Na", "Na", "Na", "Na"], "cell": [[5.572, 0.0, 0.0], [0.0, 5.572, 0.0], [0.0, 0.0, 7.696233]], "positions": [[1.2537, 1.5323, -0.192382], [4.0397, 1.2537, 0.192382], [1.5323, 4.3183, -0.192382], [4.3183, 4.0397, 0.192382], [0.278635, 0.0, 1.924058], [2.507365, 2.786, 1.924058], [1.2537, 1.5323, 4.040498], [4.0397, 1.2537, 3.655735], [1.5323, 4.3183, 4.040498], [4.3183, 4.0397, 3.655735], [-0.278635, 0.0, 5.772175], [3.064635, 2.786, 5.772175], [0.0, 0.0, 0.0], [2.786, 2.786, 0.0], [0.0, 0.0, 3.848116], [2.786, 2.786, 3.848116], [2.786, 0.0, 1.924058], [0.0, 2.786, 1.924058], [2.786, 0.0, 5.772175], [0.0, 2.786, 5.772175]]}, "structure_after_relaxing_A": {"symbols": ["O", "O", "O", "O", "O", "O", "O", "O", "O", "O", "O", "O", "Ta", "Ta", "Ta", "Ta", "Na", "Na", "Na", "Na"], "cell": [[5.572, 0.0, 0.0], [0.0, 5.572, 0.0], [0.0, 0.0, 7.740936]], "positions": [[1.275652, 1.509196, 7.467267], [4.061652, 1.276804, 0.273669], [1.510348, 4.295196, 7.467267], [4.296348, 4.062804, 0.273669], [0.387666, 0.046111, 1.935234], [2.398334, 2.832111, 1.935234], [1.275652, 1.509196, 4.144137], [4.061652, 1.276804, 3.596799], [1.510348, 4.295196, 4.144137], [4.296348, 4.062804, 3.596799], [5.184334, -0.046111, 5.805702], [3.173666, 2.739889, 5.805702], [0.0, -0.0, -0.0], [2.786, 2.786, -0.0], [0.0, -0.0, 3.870468], [2.786, 2.786, 3.870468], [2.819947, -0.085323, 1.935234], [-0.033947, 2.700677, 1.935234], [2.752053, 0.085323, 5.805702], [0.033947, 2.871323, 5.805702]]}}, {"material": "K₀.₅Na₀.₅NbO₃", "is_an_ordered_model_of_an_alloy": true, "strains_along_the_cell_vectors_in_the_plane_percent": [0.0, 0.0], "principal_strains_in_the_plane_percent": [0.0, 0.0], "strain_along_the_growth_percent": 0.97, "mean_bonds_A": {"Nb–O": 1.98}, "mean_B_O_B_angles_degrees": {"in the plane": 173.0, "across the plane": 173.4}, "electronic_permittivity_r2scan": 5.57, "share_of_exact_exchange": 0.18, "orbitals_of_the_edges_r2scan": {"valence": {"O 2p": 0.995, "Nb 4d": 0.005}, "conduction": {"O 2p": 0.006, "Nb 4d": 0.994}}, "gap_eV": {"r²SCAN": 2.06, "HSE06": 2.948, "dielectric-dependent hybrid": 3.101, "that hybrid with spin–orbit coupling": 3.067}, "structure_before_relaxing_A": {"symbols": ["O", "O", "O", "O", "O", "O", "O", "O", "O", "O", "O", "O", "Nb", "Nb", "Nb", "Nb", "K", "Na", "K", "Na"], "cell": [[5.572, 0.0, 0.0], [0.0, 5.572, 0.0], [0.0, 0.0, 7.88]], "positions": [[1.2537, 1.5323, -0.197], [4.0397, 1.2537, 0.197], [1.5323, 4.3183, -0.197], [4.3183, 4.0397, 0.197], [0.2786, 0.0, 1.97], [2.5074, 2.786, 1.97], [1.2537, 1.5323, 4.137], [4.0397, 1.2537, 3.743], [1.5323, 4.3183, 4.137], [4.3183, 4.0397, 3.743], [-0.2786, 0.0, 5.91], [3.0646, 2.786, 5.91], [0.0, 0.0, 0.0], [2.786, 2.786, 0.0], [0.0, 0.0, 3.94], [2.786, 2.786, 3.94], [2.786, 0.0, 1.97], [0.0, 2.786, 1.97], [2.786, 0.0, 5.91], [0.0, 2.786, 5.91]]}, "structure_after_relaxing_A": {"symbols": ["O", "O", "O", "O", "O", "O", "O", "O", "O", "O", "O", "O", "Nb", "Nb", "Nb", "Nb", "K", "Na", "K", "Na"], "cell": [[5.572, 0.0, 0.0], [0.0, 5.572, 0.0], [0.0, 0.0, 7.956599]], "positions": [[1.310756, 1.475254, 7.843004], [4.122403, 1.33641, 0.000484], [1.449597, 4.23559, 7.956115], [4.261244, 4.096746, 0.113595], [0.06354, 0.095247, 1.98915], [2.690294, 2.723201, 1.98915], [1.310756, 1.475254, 4.091895], [4.122403, 1.33641, 3.977816], [1.449597, 4.23559, 3.978784], [4.261244, 4.096746, 3.864705], [5.50846, -0.095247, 5.96745], [2.881706, 2.848799, 5.96745], [0.0, 0.0, 0.0], [2.786, 2.786, 0.0], [0.0, 0.0, 3.9783], [2.786, 2.786, 3.9783], [2.796024, -0.009784, 1.98915], [0.016806, 2.769535, 1.98915], [2.775976, 0.009784, 5.96745], [-0.016806, 2.802465, 5.96745]]}}], "superlattice": {"thicknesses_A": {"K₀.₅Na₀.₅NbO₃": 21.9, "NaTaO₃": 25.2}, "atoms_held": [1, 3, 6, 8, 11, 14, 17, 20, 23, 26, 29, 31, 34, 36, 39, 42, 45, 48, 51, 53, 56, 59, 63, 66, 70, 73, 76, 79, 82, 85, 89, 92, 95, 98, 102, 105, 108, 111, 115, 118], "structure_before_relaxing_A": {"symbols": ["O", "O", "O", "O", "O", "O", "O", "O", "O", "O", "O", "O", "O", "O", "O", "O", "O", "O", "O", "O", "O", "O", "O", "O", "O", "O", "O", "O", "O", "O", "O", "O", "O", "Nb", "Nb", "Nb", "Nb", "Nb", "Nb", "Nb", "Nb", "Nb", "Nb", "Nb", "K", "K", "K", "Na", "Na", "Na", "K", "K", "Na", "Na", "Na", "O", "O", "O", "O", "O", "O", "O", "O", "O", "O", "O", "O", "O", "O", "O", "O", "O", "O", "O", "O", "O", "O", "O", "O", "O", "O", "O", "O", "O", "O", "O", "O", "O", "O", "O", "O", "O", "O", "O", "Ta", "Ta", "Ta", "Ta", "Ta", "Ta", "Ta", "Ta", "Ta", "Ta", "Ta", "Ta", "Ta", "Na", "Na", "Na", "Na", "Na", "Na", "Na", "Na", "Na", "Na", "Na", "Na", "Na"], "cell": [[5.572, 0.0, 0.0], [0.0, 5.572, 0.0], [0.0, 0.0, 47.038689]], "positions": [[1.310756, 1.475254, 46.925094], [1.310756, 1.475254, 7.843004], [1.310756, 1.475254, 15.799603], [4.122403, 1.33641, 7.957083], [4.122403, 1.33641, 15.913682], [1.449597, 4.23559, 47.038205], [1.449597, 4.23559, 7.956115], [1.449597, 4.23559, 15.912714], [4.261244, 4.096746, 8.070194], [4.261244, 4.096746, 16.026793], [0.06354, 0.095247, 1.98915], [0.06354, 0.095247, 9.945749], [0.06354, 0.095247, 17.902348], [2.690294, 2.723201, 1.98915], [2.690294, 2.723201, 9.945749], [2.690294, 2.723201, 17.902348], [1.310756, 1.475254, 4.091895], [1.310756, 1.475254, 12.048494], [1.310756, 1.475254, 20.005093], [4.122403, 1.33641, 3.977816], [4.122403, 1.33641, 11.934415], [4.122403, 1.33641, 19.891014], [1.449597, 4.23559, 3.978784], [1.449597, 4.23559, 11.935383], [1.449597, 4.23559, 19.891982], [4.261244, 4.096746, 3.864705], [4.261244, 4.096746, 11.821304], [4.261244, 4.096746, 19.777903], [5.50846, 5.476753, 5.96745], [5.50846, 5.476753, 13.924049], [2.881706, 2.848799, 5.96745], [2.881706, 2.848799, 13.924049], [2.881706, 2.848799, 21.880648], [0.0, -0.0, -0.0], [0.0, -0.0, 7.956599], [0.0, -0.0, 15.913198], [2.786, 2.786, 7.956599], [2.786, 2.786, 15.913198], [0.0, -0.0, 3.9783], [0.0, -0.0, 11.934899], [0.0, -0.0, 19.891498], [2.786, 2.786, 3.9783], [2.786, 2.786, 11.934899], [2.786, 2.786, 19.891498], [2.796024, 5.562216, 1.98915], [2.796024, 5.562216, 9.945749], [2.796024, 5.562216, 17.902348], [0.016806, 2.769535, 1.98915], [0.016806, 2.769535, 9.945749], [0.016806, 2.769535, 17.902348], [2.775976, 0.009784, 5.96745], [2.775976, 0.009784, 13.924049], [5.555194, 2.802465, 5.96745], [5.555194, 2.802465, 13.924049], [5.555194, 2.802465, 21.880648], [1.275652, 1.509196, 23.542212], [1.275652, 1.509196, 31.283148], [1.275652, 1.509196, 39.024084], [4.061652, 1.276804, 24.08955], [4.061652, 1.276804, 31.830486], [4.061652, 1.276804, 39.571422], [4.061652, 1.276804, 0.273669], [1.510348, 4.295196, 23.542212], [1.510348, 4.295196, 31.283148], [1.510348, 4.295196, 39.024084], [4.296348, 4.062804, 24.08955], [4.296348, 4.062804, 31.830486], [4.296348, 4.062804, 39.571422], [4.296348, 4.062804, 0.273669], [0.387666, 0.046111, 25.751115], [0.387666, 0.046111, 33.492051], [0.387666, 0.046111, 41.232987], [2.398334, 2.832111, 25.751115], [2.398334, 2.832111, 33.492051], [2.398334, 2.832111, 41.232987], [1.275652, 1.509196, 27.960018], [1.275652, 1.509196, 35.700954], [1.275652, 1.509196, 43.44189], [4.061652, 1.276804, 27.41268], [4.061652, 1.276804, 35.153616], [4.061652, 1.276804, 42.894552], [1.510348, 4.295196, 27.960018], [1.510348, 4.295196, 35.700954], [1.510348, 4.295196, 43.44189], [4.296348, 4.062804, 27.41268], [4.296348, 4.062804, 35.153616], [4.296348, 4.062804, 42.894552], [5.184334, 5.525889, 21.880647], [5.184334, 5.525889, 29.621583], [5.184334, 5.525889, 37.362519], [5.184334, 5.525889, 45.103455], [3.173666, 2.739889, 29.621583], [3.173666, 2.739889, 37.362519], [3.173666, 2.739889, 45.103455], [0.0, 0.0, 23.815881], [0.0, 0.0, 31.556817], [0.0, 0.0, 39.297753], [2.786, 2.786, 23.815881], [2.786, 2.786, 31.556817], [2.786, 2.786, 39.297753], [2.786, 2.786, -0.0], [0.0, 0.0, 27.686349], [0.0, 0.0, 35.427285], [0.0, 0.0, 43.168221], [2.786, 2.786, 27.686349], [2.786, 2.786, 35.427285], [2.786, 2.786, 43.168221], [2.819947, 5.486677, 25.751115], [2.819947, 5.486677, 33.492051], [2.819947, 5.486677, 41.232987], [5.538053, 2.700677, 25.751115], [5.538053, 2.700677, 33.492051], [5.538053, 2.700677, 41.232987], [2.752053, 0.085323, 21.880647], [2.752053, 0.085323, 29.621583], [2.752053, 0.085323, 37.362519], [2.752053, 0.085323, 45.103455], [0.033947, 2.871323, 29.621583], [0.033947, 2.871323, 37.362519], [0.033947, 2.871323, 45.103455]]}, "structure_after_relaxing_A": {"symbols": ["O", "O", "O", "O", "O", "O", "O", "O", "O", "O", "O", "O", "O", "O", "O", "O", "O", "O", "O", "O", "O", "O", "O", "O", "O", "O", "O", "O", "O", "O", "O", "O", "O", "Nb", "Nb", "Nb", "Nb", "Nb", "Nb", "Nb", "Nb", "Nb", "Nb", "Nb", "K", "K", "K", "Na", "Na", "Na", "K", "K", "Na", "Na", "Na", "O", "O", "O", "O", "O", "O", "O", "O", "O", "O", "O", "O", "O", "O", "O", "O", "O", "O", "O", "O", "O", "O", "O", "O", "O", "O", "O", "O", "O", "O", "O", "O", "O", "O", "O", "O", "O", "O", "O", "Ta", "Ta", "Ta", "Ta", "Ta", "Ta", "Ta", "Ta", "Ta", "Ta", "Ta", "Ta", "Ta", "Na", "Na", "Na", "Na", "Na", "Na", "Na", "Na", "Na", "Na", "Na", "Na", "Na"], "cell": [[5.572, 0.0, 0.0], [0.0, 5.572, 0.0], [0.0, 0.0, 47.038689]], "positions": [[1.296475, 1.48701, 46.841332], [1.310756, 1.475254, 7.843004], [1.265261, 1.537306, 15.766888], [4.122403, 1.33641, 7.957083], [4.108703, 1.360862, 15.95004], [1.551943, 4.291007, 46.877286], [1.449597, 4.23559, 7.956115], [1.477872, 4.293956, 15.89719], [4.261244, 4.096746, 8.070194], [4.261541, 4.116775, 16.050773], [0.142537, 0.120719, 2.002932], [0.06354, 0.095247, 9.945749], [0.122943, 0.112879, 17.905998], [2.570621, 2.733958, 1.993595], [2.690294, 2.723201, 9.945749], [2.588936, 2.732915, 17.908692], [1.266185, 1.535898, 4.148096], [1.310756, 1.475254, 12.048494], [1.252143, 1.51266, 20.103248], [4.106694, 1.355899, 3.935528], [4.122403, 1.33641, 11.934415], [4.022689, 1.202337, 19.837044], [1.488998, 4.297179, 4.016989], [1.449597, 4.23559, 11.935383], [1.580904, 4.309449, 20.062081], [4.272681, 4.104444, 3.832954], [4.261244, 4.096746, 11.821304], [4.403259, 3.950981, 19.642793], [5.487073, 5.505313, 5.968539], [5.50846, 5.476753, 13.924049], [2.911762, 2.853521, 5.969189], [2.881706, 2.848799, 13.924049], [3.113747, 2.790026, 21.845484], [-0.000102, 0.069073, 0.009154], [0.0, 0.0, 7.956599], [0.006217, -0.083488, 15.924256], [2.786, 2.786, 7.956599], [2.7647, 2.704701, 15.91538], [-0.000363, -0.103061, 3.97401], [0.0, 0.0, 11.934899], [-0.001775, 0.117186, 19.906729], [2.75186, 2.690988, 3.987196], [2.786, 2.786, 11.934899], [2.852763, 2.903339, 19.888815], [2.800656, 5.537571, 2.001838], [2.796024, 5.562216, 9.945749], [2.799689, 5.552254, 17.896864], [0.006028, 2.69917, 2.04662], [0.016806, 2.769535, 9.945749], [0.044327, 2.740042, 17.845855], [2.777104, -0.006821, 5.979966], [2.775976, 0.009784, 13.924049], [5.509514, 2.710686, 5.995973], [5.555194, 2.802465, 13.924049], [5.611897, 2.92894, 21.811524], [1.245514, 1.554052, 23.516679], [1.275652, 1.509196, 31.283148], [1.267234, 1.51766, 39.019483], [4.039353, 1.246316, 23.999602], [4.061652, 1.276804, 31.830486], [4.049946, 1.265224, 39.56491], [4.066337, 1.24802, 0.101868], [1.572392, 4.348356, 23.578281], [1.510348, 4.295196, 31.283148], [1.517094, 4.302569, 39.03589], [4.341737, 4.03337, 24.064681], [4.296348, 4.062804, 31.830486], [4.306173, 4.053834, 39.572514], [4.372415, 3.988437, 0.26883], [0.366275, 0.07888, 25.73488], [0.387666, 0.046111, 33.492051], [0.375855, 0.080117, 41.232763], [2.427773, 2.812192, 25.73389], [2.398334, 2.832111, 33.492051], [2.411615, 2.820624, 41.234155], [1.266555, 1.518201, 27.948853], [1.275652, 1.509196, 35.700954], [1.246829, 1.54857, 43.450613], [4.048723, 1.257544, 27.418151], [4.061652, 1.276804, 35.153616], [4.03973, 1.254728, 42.949003], [1.52382, 4.302965, 27.928049], [1.510348, 4.295196, 35.700954], [1.557647, 4.342199, 43.395952], [4.313031, 4.046508, 27.404774], [4.296348, 4.062804, 35.153616], [4.3302, 4.041443, 42.893805], [5.278416, 5.430823, 21.84549], [5.194875, 5.520251, 29.615815], [5.184334, 5.525889, 37.362519], [5.256983, 5.452946, 45.111675], [3.16742, 2.744338, 29.616322], [3.173666, 2.739889, 37.362519], [3.122558, 2.792703, 45.111447], [0.015676, -0.023654, 23.794229], [0.0, 0.0, 31.556817], [0.005504, -0.017827, 39.296138], [2.786546, 2.771409, 23.791404], [2.786, 2.786, 31.556817], [2.790285, 2.764123, 39.299827], [2.828463, 2.855495, 0.023907], [0.009274, -0.020593, 27.678054], [0.0, 0.0, 35.427285], [0.001442, -0.026053, 43.165391], [2.795403, 2.761124, 27.675444], [2.786, 2.786, 35.427285], [2.771699, 2.769086, 43.175169], [2.824778, 5.458477, 25.723621], [2.819947, 5.486677, 33.492051], [2.819311, 5.459253, 41.244536], [5.552351, 2.66622, 25.733544], [5.538053, 2.700677, 33.492051], [5.540969, 2.666105, 41.236789], [2.783022, 0.138369, 21.84501], [2.757511, 0.074786, 29.613441], [2.752053, 0.085323, 37.362519], [2.773514, 0.105142, 45.113617], [0.035882, 2.865218, 29.616864], [0.033947, 2.871323, 37.362519], [0.022799, 2.90069, 45.151379]]}}, "run_times": ["r²SCAN relaxation of a strained layer in the DFT code, 4 runs (20 atoms): 24 to 85 s each on 16 vCPUs (AMD EPYC, Intel Xeon).", "r²SCAN bands and permittivity of a strained layer in the DFT code, 2 runs (20 atoms): 48 to 96 s each on 16 vCPUs (AMD EPYC, Intel Xeon).", "r²SCAN, HSE06, dielectric-dependent hybrid and spin–orbit levels of a strained layer in the DFT code, 2 runs (20 atoms): 134 to 171 s each on 16 vCPUs (Intel Xeon).", "r²SCAN relaxation of the superlattice (120 atoms): 346 s on 16 vCPUs (Intel Xeon)."]}